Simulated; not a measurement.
{"formula": "Lu4Zr3O12", "space_group": "P1", "property": "doping limits", "method": {"name": "r²SCAN supercells of the charged native defects, at one k-point, corrected for their size, and set against HSE06's band edges", "program": "VASP 6.6.1, with our DFT code for the band edges and the permittivity, and pydefect 0.10.1 for the correction", "known_error": "Where two crystals' limits differed by 0.75 eV or more, the one with the lower value had reached the higher measured carrier density in 26 of 26 p-type pairs, mostly against three oxides, and 36 of 47 n-type ones, and in wide gaps the limits can be too hopeful by 0.7 eV or more."}, "notes": ["The limits are from vacancies of Lu, Zr and O; interstitial Lu, Zr and O; the antisites O on Lu, O on Zr, Lu on O, Zr on O, Zr on Lu and Lu on Zr. Of the sites of Lu and O, only three each were calculated. Net charges are in brackets, with any spin. With its electrons paired, each is taken at its usual charges, or, if it has none, at growing charges of both signs, up to one that is too great for it, and beyond 4 only as far as its ions' full charges lead. Unpaired electrons are tried where one of those states has a level for them. A listed state needn't be the defect's stable one anywhere in the gap, and at a high charge may include carriers that the host traps beside it. The supercell has 76 atoms, and its images lie 9.6 Å apart. There, at one mean-value k-point, away from Γ, VASP relaxed 150 defect structures with PBEsol, and then, with r²SCAN, each defect's best at each charge that it held. A relaxation stops, often at its first step in the second functional, once it is predicted to gain under 4 meV more in the first or 8 meV in the second, and that gain is counted. One that runs out of steps may have up to 50 meV left. The size correction (after Kumagai and Oba) uses a static permittivity of 19 to 23 by axis.", "A limit is the Fermi level at which the first of these native defects costs nothing, and says nothing of whether a dopant dissolves or is shallow.", "Aligned by the mean electrostatic potential, HSE06's valence-band top lies 0.89 eV below r²SCAN's, and its conduction-band bottom 0.39 eV above r²SCAN's, whose gap is 4.67 eV with the supercell's settings. HSE06 can make a gap this wide too narrow, and both limits too hopeful. In our tests the limits were up to 0.7 eV too hopeful in main-group oxides and nitrides, and the gaps fell shortest in salts, while those of titanates and a tantalate were about right. The chemical potentials are bounded by the crystal's competing phases, calculated in our DFT code with r²SCAN at 0 K, and by O₂ at 1000 K and 1 bar, with free energies from CODATA and the NIST-JANAF tables. Any lower form of its own formula is ignored.", "The remaining notes are on the crystal's structure and ground state.", "The gap in r²SCAN is typically 20 to 30% too narrow, by our tests."], "caution": "Some of these results are doubtful; see the notes after them.", "values": {"host_band_gap_eV": 5.95, "p_type_limit_above_valence_band_eV": 2.13, "n_type_limit_below_conduction_band_eV": 1.13, "growth_for_these_limits": "the best for each doping"}, "structure": {"cell": {"a": 6.299, "b": 6.316, "c": 6.323, "alpha": 99.11, "beta": 99.59, "gamma": 99.35}, "sites": [["Lu", "1a", 0, 0, 0], ["Lu", "1a", 0.0888, 0.5499, 0.2497], ["Lu", "1a", 0.5334, 0.2961, 0.1751], ["Lu", "1a", 0.7014, 0.8251, 0.469], ["Zr", "1a", 0.2505, 0.0791, 0.5487], ["Zr", "1a", 0.3924, 0.6916, 0.8607], ["Zr", "1a", 0.7807, 0.3843, 0.7216], ["O", "1a", 0.0733, 0.5954, 0.9026], ["O", "1a", 0.2138, 0.256, 0.2942], ["O", "1a", 0.3155, 0.7618, 0.544], ["O", "1a", 0.3358, 0.0069, 0.9359], ["O", "1a", 0.4482, 0.3698, 0.7642], ["O", "1a", 0.4697, 0.6304, 0.1752], ["O", "1a", 0.5707, 0.1211, 0.4586], ["O", "1a", 0.7136, 0.7542, 0.8036], ["O", "1a", 0.817, 0.5025, 0.442], ["O", "1a", 0.8163, 0.2733, 0.0268], ["O", "1a", 0.9744, 0.125, 0.6782], ["O", "1a", 0.9806, 0.8699, 0.2945]], "relaxed_in": "r²SCAN", "starting_structure": "a guess, made by putting other elements into another crystal's structure, and relaxing or resizing it with learned potentials"}, "ground_state": {"method": "r²SCAN", "program": "our DFT code", "energy_above_hull_meV_per_atom": 0, "magnetic_order": "none"}, "notes_on_the_results": {"notes": ["p-type limit: 2.13 eV, counted from the valence-band top into the gap. With the Fermi level there, Zr on Lu (+) costs nothing. This is in the growth that favours p-type doping most, with chemical potentials, counted from the elements at 0 K, of −8.00 eV for Lu, −9.13 eV for Zr and −1.10 eV for O, in equilibrium with O₂ gas at 1000 K and 1 bar and solid Lu₂O₃ from the Materials Project.", "In that growth, with the Fermi level at the valence-band top, the formation energies, in the order in which the donors would pin it, are −2.13 eV for Zr on Lu (+), −2.51 eV for the O vacancy (2+), −2.75 eV for interstitial Zr (4+), −1.23 eV for interstitial Lu (3+), −2.34 eV for Zr on O (6+), −1.29 eV for Lu on O (5+), 0.30 eV for Zr on O (5+, spin 1/2), 0.87 eV for interstitial Zr (3+, spin 1/2), 1.78 eV for Lu on O (4+, spin 1/2), 3.50 eV for Zr on O (4+), 1.26 eV for the O vacancy (+, spin 1/2), 3.09 eV for interstitial Lu (2+, spin 1/2), 5.14 eV for Lu on O (3+), 6.81 eV for Zr on O (3+, spin 1/2), 8.22 eV for O on Zr (2+), 9.33 eV for Lu on O (2+, spin 1/2), 5.18 eV for O on Lu (+, spin 1), 10.64 eV for Zr on O (2+, spin 1), 6.79 eV for O on Zr (+, spin 3/2), 14.00 eV for Lu on O (+) and 14.74 eV for Zr on O (+, spin 1/2). Where a defect costs more at a greater charge, by these energies it never takes that charge with the Fermi level in the gap. Zr on Lu (+) has 7 O at 2.07 to 2.43 Å, where Lu had 7 O at 2.17 to 2.51 Å.", "n-type limit: 1.13 eV, counted from the conduction-band bottom into the gap. With the Fermi level there, Lu on Zr (−) costs nothing. This is in the growth that favours n-type doping most, with chemical potentials, counted from the elements at 0 K, of −1.61 eV for Lu, −0.39 eV for Zr and −5.42 eV for O, in equilibrium with solid ZrO₂ from the Materials Project and solid ZrO (structure by analogy). The limit depends on how stable solid ZrO really is, for which only a predicted structure was used.", "In that growth, with the Fermi level at the conduction-band bottom, the formation energies, in the order in which the acceptors would pin it, are −1.13 eV for Lu on Zr (−), −2.15 eV for interstitial O (2−), −1.18 eV for the Lu vacancy (3−), −1.49 eV for O on Lu (5−), −1.00 eV for the Zr vacancy (4−), −1.07 eV for O on Zr (6−), 2.36 eV for O on Zr (5−, spin 1/2), 2.56 eV for O on Lu (4−, spin 1/2), 3.55 eV for Zr on O (4−), 3.09 eV for the Zr vacancy (3−, spin 1/2), 5.01 eV for Lu on O (4−, spin 1/2), 5.55 eV for O on Zr (4−), 3.13 eV for the Lu vacancy (2−, spin 1/2), 5.29 eV for O on Lu (3−), 5.47 eV for Lu on O (3−, spin 1), 4.64 eV for Zr on O (2−), 8.65 eV for O on Zr (3−, spin 1/2), 6.21 eV for Lu on O (2−, spin 1/2), 3.33 eV for interstitial O (−, spin 1/2), 8.78 eV for O on Lu (2−, spin 1/2), 5.49 eV for Zr on O (−, spin 1/2), 12.37 eV for O on Zr (2−), 7.17 eV for Lu on O (−, spin 1), 12.88 eV for O on Lu (−) and 16.31 eV for O on Zr (−, spin 1/2). Lu on Zr (−) has 7 O at 2.18 to 2.57 Å, where Zr had 7 O at 2.08 to 2.55 Å.", "O on Lu (3+), O on Lu (2+), O on Zr (4+) and O on Zr (3+) are left out, since each doesn't hold that charge here, and takes electrons from the valence band or from distant atoms. Zr on O (3−) is left out, since it doesn't hold that charge here, and gives electrons to the conduction band or to distant atoms. Whether a defect holds a charge was tested only in PBEsol or r²SCAN, so a state that is left out might be held with the Fermi level between r²SCAN's band edge and HSE06's. A hole or an electron in a wide orbital that is made of a band's own states is taken to move with that band's edge from r²SCAN to HSE06. The formation energies above include that change, which is 1.78 eV for O on Zr (2+) and 0.89 eV for interstitial O (−, spin 1/2).", "Another form of this crystal is 2 meV per atom lower, so this one may be unstable to a distortion that this supercell can't hold."]}, "run_times": {"this_property": ["Our DFT code, r²SCAN single point (19 atoms, 48 k-points): 23 s on 4 vCPUs (AMD EPYC).", "Our DFT code, HSE06 single point with band energies (19 atoms, 3×3×3 k-mesh, bands at 9 k-points): 3.9 min on 16 vCPUs (AMD EPYC).", "Our DFT code, r²SCAN single point with band energies (19 atoms, 100 k-points, bands at 4 k-points): 18 s on 16 vCPUs (AMD EPYC).", "Our DFT code, r²SCAN DFPT Γ-point phonons, permittivity and Born charges with their ground state (19 atoms, 48 k-points, further k-points of its own for the field's response): 88 s on 16 vCPUs (AMD EPYC).", "pydefect, finite-size charge corrections, 203 runs: 2 to 4 s each on 4 vCPUs, summing to 7.9 min.", "Its runs, timed or not, include those on the perfect crystal, and any on an element, but not those behind its hull of competing phases."]}}